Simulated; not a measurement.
{"formula": "AgCuMgF6", "space_group": "C2/c", "property": "Bader charges", "method": {"name": "r²SCAN+U (U = 3 eV on Cu), with Bader's analysis of the density", "program": "our DFT code", "known_error": "In our tests on over 100 crystals, our DFT code's and VASP's mean charges of an element differed by 0.01 e in the median, and by about 0.3 e at most, in perchlorates, where our DFT code's match a calculation with all the electrons."}, "notes": ["A Bader charge is not an oxidation state: in a salt it's usually smaller, and in an alloy it also counts how the atoms share the space.", "Our own script averages the atoms' charges, and gives any maximum of the density on a bond between two like atoms of a non-metal or metalloid to those atoms.", "The remaining notes are on the crystal's structure and ground state.", "r²SCAN+U can choose the wrong magnetic order, or give one to a crystal that really has none.", "Where Cu is beyond divalent, the gap and the moments can be false: r²SCAN with a U gave both to LaCuO₃, whose films are paramagnetic metals (Wang et al., arXiv:2504.07369, 2025).", "With a U, an order of the d orbitals can distort a crystal far more than it really does."], "caution": "The crystal's structure or ground state is in some doubt; see the notes after the results.", "values": {"mean_charges_e": {"Ag": 1.31, "Cu": 1.45, "Mg": 1.79, "F": -0.76}, "mean_basin_volumes_Å3": {"Ag": 15.7, "Cu": 8.9, "Mg": 4.5, "F": 13.9}}, "structure": {"cell": {"a": 5.374, "b": 8.861, "c": 9.452, "beta": 93.55}, "sites": [["Ag", "4a", 0, 0, 0], ["Cu", "4e", 0, 0.3457, 0.25], ["Mg", "4e", 0, 0.6839, 0.25], ["F", "8f", 0.1476, 0.4896, 0.8618], ["F", "8f", 0.161, 0.159, 0.8737], ["F", "8f", 0.1915, 0.1964, 0.352]], "relaxed_in": "r²SCAN+U (U = 3 eV on Cu)", "starting_structure": "a calculated one from the Alexandria database"}, "ground_state": {"method": "r²SCAN+U", "program": "our DFT code", "energy_above_hull_meV_per_atom": 38, "magnetic_order": "antiferromagnetic"}, "notes_on_the_results": {"notes": ["The remaining notes are on the crystal's structure and ground state.", "The crystal's relaxation began in space group P-31c with 18 atoms in the primitive cell, and didn't keep that symmetry.", "The crystal has moments on Ag, which has no U, and in our tests on such compounds the gap in r²SCAN+U was typically a third of HSE06's."]}, "run_times": {"this_property": ["Our DFT code, r²SCAN+U single point with Bader charges (36 atoms, 96 k-points, spin-polarised): 76 s on 16 vCPUs (AMD EPYC)."]}}